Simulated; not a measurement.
{"formula": "YCrO4", "space_group": "I4_1/amd", "property": "the elastic constants, and the bulk, shear and Young's moduli, in a hybrid", "method": {"name": "small strains in a hybrid, starting from the crystal as relaxed in HSEsol", "program": "dft", "run_in": "HSEsol", "as_run": ["The DFT code strained the relaxed crystal in HSEsol. Its stresses aren't corrected for its coarse k-mesh, since we make no such correction for a magnetic insulator."], "in_general": "The crystal is strained slightly along each independent direction, in the hybrid that relaxed it and its own magnetic order. Each cell's atoms are relaxed on a coarse k-mesh, and r²SCAN's change of stress on a fine one corrects for that, except in a magnetic or correlated insulator, or where a strain nearly closes r²SCAN's gap. The moduli are Hill's means at 0 K. The DFT code relaxes the crystal and each strained cell's atoms, and gives the stresses. Our own scripts combine them and fit the constants."}, "notes": ["The DFT code strained the relaxed crystal in HSEsol. Its stresses aren't corrected for its coarse k-mesh, since we make no such correction for a magnetic insulator."], "caution": "Some of these results are doubtful; see the notes after them.", "structure": {"origin_choice": 2, "cell": {"a": 7.048, "c": 6.169}, "sites": [["Y", "4a", 0, 0.75, 0.125], ["Cr", "4b", 0, 0.25, 0.375], ["O", "16h", 0, 0.068, 0.2013]], "relaxed_in": "HSEsol", "starting_structure": "a measured one from the Crystallography Open Database"}, "values": {"bulk_modulus_in_GPa": 144, "shear_modulus_in_GPa": 53, "Young's_modulus_in_GPa": 143}, "notes_on_the_results": {"notes": ["Elastic constants in GPa (atoms relaxed under strains of about 1%, x along a and y in the plane of a and b, averaged over magnetic domains): C₁₁ = 242, C₁₂ = 60.1, C₁₃ = 93.9, C₃₃ = 348, C₄₄ = 53.7, C₆₆ = 17.2.", "A polycrystal, by Hill's mean: bulk modulus 144 GPa, shear modulus 53.4 GPa, Young's modulus 143 GPa, Poisson's ratio 0.34. The crystal is so anisotropic that the mean is only a rough guide, since Reuss's and Voigt's bounds put the shear modulus between 42.9 and 63.9 GPa."]}, "run_times": {"this_calculation": ["HSEsol relaxation in a fixed cell for the elastic constants, 9 runs (24 atoms, 30 k-points, spin-polarised): from 26 min (4 steps) to 1.9 h (11 steps) on 16 vCPUs, summing to 7.0 h."]}}